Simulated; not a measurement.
{"formula": "CaTa2O3(PO4)2", "space_group": "C2/c", "property": "electric field gradients and quadrupole couplings", "method": {"name": "r²SCAN", "program": "dft", "known_error": "In our tests on 74 crystals, 83 quadrupole couplings of various elements lay typically 10% from the measured ones, and within 25% four times in five, though small ones can be far off."}, "notes": ["The gradients are for atoms at rest. Vzz is the tensor's principal value of largest size. A coupling is the size of eQVzz/h, for the isotope's tabulated quadrupole moment Q (Stone, IAEA, INDC(NDS)-0833, 2021). A site's number counts its element's sites in the structure's order.", "Spin–orbit coupling is left out, which can move the gradients at and beside Ta. In our tests it moved some heavy elements' by next to nothing, and Bi's in Bi₂Se₃ by over half.", "The remaining notes are on the crystal's structure and ground state.", "In a wide-gap oxide of Ti, V, Nb, Ta, Mo or W, the gap in r²SCAN is typically 0 to 15% below the measured edge of absorption, by our tests."], "values": {"sites": {"Ca": {"Vzz_1e21_V_per_m2": 2.04, "asymmetry": 0.13, "isotope": "43Ca", "quadrupole_coupling_size_MHz": 2.02, "highest_NQR_line_MHz": 0.431}, "Ta": {"Vzz_1e21_V_per_m2": 10.8, "asymmetry": 0.79, "isotope": "181Ta", "quadrupole_coupling_size_MHz": 824, "highest_NQR_line_MHz": 165}, "P": {"Vzz_1e21_V_per_m2": -2.24, "asymmetry": 0.36}, "O1": {"Vzz_1e21_V_per_m2": 3.13, "asymmetry": 0.13, "Vzz_axis": "along a", "isotope": "17O", "quadrupole_coupling_size_MHz": 1.94, "highest_NQR_line_MHz": 0.579}, "O2": {"Vzz_1e21_V_per_m2": 8.94, "asymmetry": 0.13, "Vzz_axis": "towards a neighbouring P", "isotope": "17O", "quadrupole_coupling_size_MHz": 5.53, "highest_NQR_line_MHz": 1.65}, "O3": {"Vzz_1e21_V_per_m2": 1.95, "asymmetry": 0.78, "Vzz_axis": "at 13° to its shortest bond (to Ta)", "isotope": "17O", "quadrupole_coupling_size_MHz": 1.21, "highest_NQR_line_MHz": 0.33}, "O4": {"Vzz_1e21_V_per_m2": 9.9, "asymmetry": 0.31, "Vzz_axis": "towards a neighbouring P", "isotope": "17O", "quadrupole_coupling_size_MHz": 6.13, "highest_NQR_line_MHz": 1.81}, "O5": {"Vzz_1e21_V_per_m2": 10.0, "asymmetry": 0.18, "Vzz_axis": "towards a neighbouring P", "isotope": "17O", "quadrupole_coupling_size_MHz": 6.19, "highest_NQR_line_MHz": 1.85}, "O6": {"Vzz_1e21_V_per_m2": 9.65, "asymmetry": 0.17, "Vzz_axis": "towards a neighbouring P", "isotope": "17O", "quadrupole_coupling_size_MHz": 5.97, "highest_NQR_line_MHz": 1.78}}}, "structure": {"cell": {"a": 14.969, "b": 10.793, "c": 5.225, "beta": 93.75}, "sites": [["Ca", "4e", 0, 0.1057, 0.25], ["Ta", "8f", 0.1245, 0.3795, 0.2329], ["P", "8f", 0.1482, 0.1671, 0.7431], ["O", "4e", 0, 0.3319, 0.25], ["O", "8f", 0.0841, 0.0689, 0.6352], ["O", "8f", 0.1117, 0.4756, 0.9268], ["O", "8f", 0.1199, 0.2154, 0.0045], ["O", "8f", 0.1502, 0.2743, 0.5491], ["O", "8f", 0.244, 0.1149, 0.7868]], "relaxed_in": "r²SCAN", "starting_structure": "a guess, made by putting other elements into another crystal's structure, and relaxing or resizing it with learned potentials"}, "ground_state": {"method": "r²SCAN", "program": "dft", "energy_above_hull_meV_per_atom": 0, "magnetic_order": "none"}, "notes_on_the_results": {"notes": ["By Löwdin's projections, O4's p orbital along the axis of Vzz holds 1.55 electrons, and the two across it 1.78 each on average; O5's p orbital along the axis of Vzz holds 1.54 electrons, and the two across it 1.78 each on average; O6's p orbital along the axis of Vzz holds 1.54 electrons, and the two across it 1.76 each on average. These counts move charge from anions to cations, so they compare only between sites with like neighbours, and to about 0.03 electron. In our tests such counts followed large changes of a gradient, but not always those of about 10%."]}, "run_times": {"this_property": ["r²SCAN single point with electric field gradients (32 atoms, 96 k-points): 15 s on 16 vCPUs (AMD EPYC).", "r²SCAN single point (32 atoms, 96 k-points): 18 s on 16 vCPUs (AMD EPYC).", "Together these used 8.8 vCPU-minutes."]}}